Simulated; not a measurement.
{"material": "amorphous Ti₈₄Zr₁₆ oxide", "family": "amorphous high-κ oxides", "design": {"base": "Ti", "second": "Zr", "second_percent": 16, "third": null, "third_percent": 0, "fourth": null, "fourth_percent": 0, "nitrogen": 0}, "nominal_atomic_percent": {"O": 66.67, "Ti": 28.0, "Zr": 5.33}, "method": "One cell of this glass, which learned potentials quenched from the melt and DFT then relaxed. One cell's values scatter about the glass's. Springs kept the hot anions from pairing. So fast a quench leaves more disorder than a real glass has, and the composition may really crystallise or unmix. VASP then calculated the cells in r²SCAN+rVV10 at one k-point, without spin. A cell counts as relaxed if no force is over 0.15 eV/Å. A learned potential proposes how the ions follow a strain or a field, and directions in which it slides are pinned. That can leave one cell's modulus a fifth too high. The moduli are Voigt's averages, an upper bound. Neighbours are counted within 1.32 times the cation's usual distance to its three nearest anions, and their means are over the cations. The mean bond length averages each kind of bond's median. The formation energy is from the elements' crystals and molecules, whose runs had their own cutoff and k-meshes, with no correction. The electrons' responses are plain r²SCAN's. The spectrum is of independent electrons on a finer mesh, with the empty bands raised by HSE06's shift. Tauc's line is fitted where α is 30,000 to 200,000 per cm, and no gap is given where it ends well below the cells' lowest transitions. The index is at 633 nm, from ε∞ in a finite field, with that spectrum's dispersion.", "check_against_measurements": {"summary": "Against measurements on dense films and bulk glasses of oxides and oxynitrides, this method's mean error, and its root-mean-square error in a change, were: density 1% low and 5% (45 cases); Young's modulus 18% low and 21% (29 cases); index 1% high and 3% (34 cases); dielectric constant κ 3% low and 37% (76 cases); Tauc gap 13% low and 23% (31 cases, and 1 with no value). Over amorphous materials of all sorts, they were 1% high and 2% for 50 bond lengths, and 1% high and 13% for 53 coordination numbers. No formation energy or thermal conductivity was compared.", "properties": {"density": {"bar": "met", "least_change_taken_as_resolved": "12%"}, "Young's modulus": {"bar": "missed, with an error in a change of 21% (23% among films), against a bar of 11% and 64% for predicting no change", "least_change_taken_as_resolved": "26%"}, "refractive index": {"bar": "missed, with an error in a change of 4.1% among films, against a bar of 3.5% and 19% for predicting no change", "least_change_taken_as_resolved": "7%"}, "dielectric constant κ": {"bar": "missed, with an error in a change of 37% (45% among films), against a bar of 15% and 90% for predicting no change", "least_change_taken_as_resolved": "57%"}, "Tauc gap": {"bar": "missed, with an error in a change of 23%, against a bar of 9% and 39% for predicting no change", "least_change_taken_as_resolved": "26%"}, "mean bond length": {"bar": "missed, with an error in a change of 2.7% among films, against a bar of 2% and 22% for predicting no change", "least_change_taken_as_resolved": "4%"}, "mean coordination number": {"bar": "missed, with an error in a change of 13% (15% among films), against a bar of 10% and 69% for predicting no change", "least_change_taken_as_resolved": "17%"}}}, "atoms_in_the_cell": {"O": 66, "Ti": 28, "Zr": 5}, "density_g_per_cm3": 4.079, "youngs_modulus_gpa": 108.277, "mean_coordination": 5.697, "mean_bond_length_angstrom": 1.963, "formation_energy_ev_per_atom": -3.341, "static_dielectric_constant": 24.274, "refractive_index": 2.355, "tauc_gap_ev": 4.162, "bulk_modulus_gpa": 89.839, "shear_modulus_gpa": 41.673, "electronic_dielectric_constant": 5.235, "hse06_gap_between_levels_at_gamma_ev": 4.122, "failures": [], "structure_from_the_learned_potential": {"cubic_cell_side_angstrom": 10.524, "positions_angstrom": {"O": [[5.959, 9.179, 3.164], [10.038, 7.891, 7.723], [9.055, 5.647, 7.231], [2.798, 8.356, 1.326], [6.506, 6.318, 3.397], [4.144, 6.091, 2.413], [6.349, 0.561, 5.645], [7.163, 7.407, 1.146], [9.032, 8.612, 2.296], [0.237, 9.335, 4.404], [0.491, 9.89, 9.319], [10.273, 1.816, 1.889], [8.701, 1.475, 5.921], [3.184, 3.045, 5.884], [4.578, 2.979, 8.229], [0.66, 9.892, 1.399], [7.6, 6.75, 9.139], [1.818, 2.473, 8.593], [7.72, 5.035, 1.492], [5.647, 9.631, 0.248], [7.048, 6.835, 6.382], [8.321, 3.123, 2.919], [0.642, 4.057, 1.459], [1.683, 5.251, 6.315], [6.505, 1.071, 8.426], [4.919, 6.948, 0.164], [0.956, 1.5, 4.438], [7.546, 2.474, 10.439], [3.309, 0.7, 7.404], [5.601, 3.966, 2.312], [8.381, 9.345, 6.863], [10.327, 3.254, 6.894], [3.067, 2.915, 0.19], [7.371, 3.659, 7.882], [9.481, 5.304, 10.499], [5.194, 1.7, 10.489], [2.271, 8.023, 9.353], [2.494, 5.781, 0.362], [2.754, 2.978, 2.909], [6.741, 3.713, 4.962], [5.407, 5.119, 6.834], [10.475, 6.831, 5.354], [8.631, 5.065, 5.079], [4.948, 7.624, 8.321], [3.134, 10.515, 9.784], [8.438, 8.075, 4.556], [3.246, 5.179, 8.486], [3.463, 0.33, 4.737], [0.744, 5.501, 8.765], [8.243, 0.256, 0.85], [5.73, 4.597, 10.269], [3.676, 0.452, 1.983], [9.733, 7.89, 10.168], [5.702, 1.344, 3.284], [7.531, 9.372, 9.326], [1.78, 7.141, 3.743], [0.824, 0.529, 6.796], [10.207, 2.916, 9.741], [9.119, 0.731, 8.385], [8.858, 0.481, 3.696], [5.099, 8.743, 5.633], [2.217, 8.421, 6.559], [0.39, 4.092, 4.221], [3.733, 6.321, 5.723], [9.177, 6.178, 2.959], [0.481, 7.182, 1.629]], "Ti": [[2.514, 1.379, 5.82], [7.674, 4.839, 3.498], [5.153, 10.238, 4.5], [0.957, 8.544, 0.33], [10.231, 0.391, 5.086], [9.553, 0.069, 1.992], [5.226, 7.209, 6.532], [10.438, 4.744, 5.814], [5.771, 5.561, 1.411], [6.811, 0.525, 10.203], [0.006, 2.026, 8.153], [3.55, 1.85, 9.177], [9.713, 6.275, 8.851], [2.57, 6.677, 2.061], [0.985, 2.936, 2.938], [3.511, 6.646, 9.522], [6.193, 3.206, 9.259], [7.266, 7.999, 3.05], [7.634, 0.511, 7.074], [9.314, 9.325, 8.716], [8.979, 6.66, 1.156], [10.313, 7.709, 3.541], [3.896, 9.792, 0.774], [8.806, 7.476, 6.244], [3.607, 4.598, 6.773], [7.242, 4.793, 6.516], [6.431, 7.831, 9.777], [1.959, 6.965, 5.586]], "Zr": [[9.04, 3.378, 0.914], [4.377, 2.41, 1.897], [1.467, 4.093, 10.085], [7.354, 1.895, 4.245], [2.098, 9.708, 8.06]]}}, "structure_relaxed_by_dft": {"cubic_cell_side_angstrom": 10.511, "positions_angstrom": {"O": [[5.914, 9.192, 3.122], [10.032, 7.871, 7.738], [9.069, 5.642, 7.234], [2.781, 8.308, 1.31], [6.487, 6.326, 3.368], [4.113, 6.076, 2.443], [6.335, 0.515, 5.644], [7.193, 7.506, 1.133], [9.042, 8.611, 2.308], [0.197, 9.33, 4.364], [0.512, 9.887, 9.316], [10.177, 1.822, 1.904], [8.627, 1.54, 5.95], [3.157, 3.027, 5.887], [4.566, 2.985, 8.215], [0.672, 9.918, 1.417], [7.617, 6.72, 9.197], [1.814, 2.46, 8.595], [7.667, 5.062, 1.476], [5.722, 9.617, 0.194], [7.066, 6.889, 6.439], [8.269, 3.162, 2.931], [0.65, 4.022, 1.485], [1.703, 5.239, 6.312], [6.512, 1.161, 8.385], [4.925, 6.981, 0.186], [0.858, 1.48, 4.491], [7.52, 2.469, 10.455], [3.296, 0.706, 7.413], [5.517, 3.918, 2.294], [8.646, 9.451, 6.681], [10.349, 3.242, 6.881], [3.049, 2.852, 0.201], [7.391, 3.714, 7.921], [9.509, 5.32, 0.015], [5.194, 1.68, 10.435], [2.256, 7.986, 9.339], [2.506, 5.747, 0.361], [2.714, 2.851, 2.925], [6.74, 3.763, 4.978], [5.424, 5.133, 6.849], [10.493, 6.837, 5.357], [8.634, 5.13, 5.093], [4.942, 7.623, 8.319], [3.168, 10.445, 9.787], [8.4, 8.035, 4.527], [3.248, 5.171, 8.477], [3.413, 0.322, 4.747], [0.741, 5.463, 8.754], [8.316, 0.149, 0.722], [5.66, 4.589, 10.258], [3.737, 0.337, 1.976], [9.72, 7.921, 10.163], [5.661, 1.356, 3.326], [7.473, 9.392, 9.05], [1.773, 7.136, 3.733], [0.814, 0.501, 6.818], [10.176, 2.935, 9.733], [9.103, 0.755, 8.402], [8.785, 0.481, 3.709], [5.081, 8.712, 5.595], [2.246, 8.395, 6.544], [0.377, 4.085, 4.23], [3.76, 6.28, 5.697], [9.185, 6.164, 2.935], [0.473, 7.192, 1.621]], "Ti": [[2.447, 1.378, 5.807], [7.693, 4.886, 3.506], [5.115, 10.236, 4.482], [0.961, 8.573, 0.335], [10.119, 0.334, 5.142], [9.526, 0.051, 1.997], [5.223, 7.202, 6.531], [10.437, 4.75, 5.832], [5.709, 5.489, 1.435], [6.847, 0.545, 10.125], [0.011, 2.026, 8.163], [3.56, 1.807, 9.152], [9.717, 6.272, 8.859], [2.538, 6.637, 2.064], [0.938, 2.894, 2.967], [3.516, 6.634, 9.519], [6.18, 3.22, 9.233], [7.231, 8.023, 3.03], [7.621, 0.494, 7.059], [9.331, 9.34, 8.685], [8.954, 6.693, 1.144], [10.318, 7.693, 3.529], [3.964, 9.675, 0.754], [8.843, 7.477, 6.208], [3.617, 4.57, 6.78], [7.25, 4.839, 6.536], [6.432, 7.832, 9.768], [1.998, 6.938, 5.569]], "Zr": [[9.022, 3.41, 0.922], [4.329, 2.322, 1.883], [1.472, 4.063, 10.086], [7.316, 1.935, 4.273], [2.114, 9.681, 8.045]]}}, "run_times": ["melt and quench on the learned potential PET-MAD-S 1.6 (with VASP's single points, to correct its pressure), 6 runs (99 to 102 atoms): 4,089 to 6,876 s each on 4 vCPUs (AMD EPYC, Intel Xeon).", "r²SCAN+rVV10 relaxation in VASP, 6 runs (99 to 102 atoms): 450 to 7,457 s each on 16 vCPUs (AMD EPYC, Intel Xeon).", "r²SCAN response to a field in VASP, 4 runs (99 to 102 atoms): 973 to 2,160 s each on 16 vCPUs (AMD EPYC, Intel Xeon).", "r²SCAN+rVV10 force constants in VASP, 4 runs (99 to 102 atoms): 817 to 1,548 s each on 16 vCPUs (AMD EPYC, Intel Xeon).", "r²SCAN+rVV10 elastic constants in VASP, 6 runs (99 to 102 atoms): 1,813 to 4,599 s each on 16 vCPUs (AMD EPYC, Intel Xeon).", "HSE06 levels in VASP, 4 runs (99 to 102 atoms): 216 to 424 s each on 16 vCPUs (AMD EPYC, Intel Xeon).", "r²SCAN optical spectrum in VASP, 4 runs (99 to 102 atoms): 732 to 1,068 s each on 16 vCPUs (AMD EPYC, Intel Xeon)."]}